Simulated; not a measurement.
{"formula": "Pb5Mn3Cl16", "space_group": "Cm", "property": "magnetic ordering temperature, exchange couplings and magnons", "method": {"name": "r²SCAN+U+rVV10 (U = 1.7 eV on Mn) fit to collinear orders' energies, with a classical Monte Carlo", "program": "The DFT code and UppASD 6.0.2", "known_error": "On oxides and fluorides with a U it was mostly too low, and came within a quarter of the measured ordering temperature for 7 of 9 in our first test but only 1 of 11 in a second, where it gave 0.1 to 2 times the measured one, and it was far too high for a ferromagnetic iodide."}, "notes": ["These values belong to the calculated collinear order, which may well not be the real one, and another order would have others.", "The couplings are from the energies of collinear orders, with the relaxed crystal held. 14 runs were made, in cells of up to 48 atoms. The k-meshes have 8 to 18 points.", "The model leaves out anisotropy, which can hold a collinear order against a small gain.", "The Curie–Weiss temperature is much rougher than an ordering temperature, and can have the wrong sign where couplings compete.", "A coupling's neighbours are the number of such pairs that an atom of its first site has, on average.", "With the same couplings, quantum spins S would have mean-field and Curie–Weiss temperatures (S + 1)/S times as large as these classical ones.", "With a U the couplings and magnons may still be too strong. Classical spins order too low, which can hide that in the temperature.", "An element's sites are numbered as they come in the structure.", "The values leave out spin–orbit coupling.", "The remaining notes are on the crystal's structure and ground state.", "In our tests on five chlorides and bromides, the gap in r²SCAN with a U was up to 1.5 eV too narrow.", "With spin–orbit coupling a gap in r²SCAN+U+rVV10 is usually too narrow, so it needn't be nearer the real one than the gap without.", "r²SCAN+U+rVV10 can choose the wrong magnetic order, or give one to a crystal that really has none."], "caution": "Some of these results are doubtful; see the notes after them.", "structure": {"cell": {"a": 14.192, "b": 7.829, "c": 12.622, "beta": 92.42}, "sites": [["Pb", "2a", 0, 0, 0], ["Pb", "2a", 0.1764, 0, 0.7443], ["Pb", "2a", 0.5114, 0, 0.2301], ["Pb", "4b", 0.4232, 0.2551, 0.5078], ["Mn", "2a", 0.6713, 0, 0.5005], ["Mn", "4b", 0.2519, 0.2496, 0.0128], ["Cl", "2a", 0.1824, 0, 0.1199], ["Cl", "2a", 0.3255, 0, 0.9073], ["Cl", "2a", 0.3502, 0, 0.3679], ["Cl", "2a", 0.5311, 0, 0.6243], ["Cl", "2a", 0.6852, 0, 0.1181], ["Cl", "2a", 0.8142, 0, 0.3838], ["Cl", "2a", 0.8165, 0, 0.8995], ["Cl", "2a", 0.986, 0, 0.6692], ["Cl", "4b", 0.093, 0.2676, 0.3846], ["Cl", "4b", 0.1085, 0.2524, 0.8881], ["Cl", "4b", 0.2512, 0.2704, 0.6153], ["Cl", "4b", 0.4008, 0.2652, 0.1291]], "relaxed_in": "r²SCAN+U+rVV10 (U = 1.7 eV on Mn)", "starting_structure": "a calculated one from the Alexandria database"}, "values": {"curie_temperature_K": null, "mean_field_temperature_K": null, "curie_weiss_temperature_K": 1.8, "model_keeps_the_order": false, "magnon_bandwidth_meV": null, "mean_spins_with_what_they_induce_μB": {"Mn1": 5.0, "Mn2": 5.0}, "chief_couplings": [{"pair": "Mn2–Mn2", "distance_Å": 3.91, "neighbours": 1, "spins": "parallel", "J_meV": 0.89}, {"pair": "Mn2–Mn2", "distance_Å": 3.91, "neighbours": 1, "spins": "parallel", "J_meV": 0.77}, {"pair": "Mn2–Mn2", "distance_Å": 7.1, "neighbours": 2, "spins": "parallel", "J_meV": -0.2}, {"pair": "Mn2–Mn2", "distance_Å": 7.83, "neighbours": 2, "spins": "parallel", "J_meV": -0.19}, {"pair": "Mn1–Mn2", "distance_Å": 6.61, "neighbours": 2, "spins": "opposed", "J_meV": -0.09}]}, "ground_state": {"method": "r²SCAN+U+rVV10", "program": "dft", "energy_above_hull_meV_per_atom": 78, "magnetic_order": "ferrimagnetic", "kind_of_order_is_decided_in_this_method": false}, "notes_on_the_results": {"notes": ["They are fitted to E = −Σ J e·e over pairs of unit vectors, so a positive J favours parallel spins. There are 7 couplings, out to 7.8 Å, which take in those of longer bonds. Of the couplings, 2 are too small to tell from none, and taken as none. The fit misses the energies by 0.07 meV per spin, where those energies span 1.2 meV per spin. So large a misfit could hide weak couplings that matter, so the results are rough.", "All of one atom's couplings add up to: Mn1 +0.19, Mn2 +0.97 meV. In such a sum each counts as positive where it favours this order. In the model, parallel spins lie 0.12 meV per spin above this order, with the structure held.", "Cooled in UppASD, the model ends in a spiral or canted state, 0.27 meV per spin below this order. That gain is 43.3% of the cooled state's energy. In that state the Mn2–Mn2 pairs at 7.10 Å that are parallel in this order have a mean cosine of −1.00.", "In a classical Monte Carlo (UppASD) the cooled state orders at 1.4 K, against 6.6 K in mean field. Since that state isn't the collinear order that was calculated, neither of its temperatures is given as a value. In one direction its order has next to no stiffness, since its layers or chains are hardly coupled or since couplings cancel, and a lone layer or chain of such spins never quite orders. So the Monte Carlo's figure is only an estimate: the temperature at which the order spreads across the finite sample that was simulated, or across one of its layers. Whether and where the real crystal orders would depend on its anisotropy and on quantum fluctuations, which are left out. In a ferrimagnet the Curie–Weiss temperature describes only the susceptibility far above the transition, and says little about the transition itself.", "The remaining notes are on the crystal's structure and ground state.", "The magnetic order is undecided, since the lowest states are too close to rank with confidence.", "The gap depends on the order: in r²SCAN+U+rVV10 and on the same k-points, another state, with opposed spins and no net moment, has a gap that is 0.06 eV wider."]}, "run_times": {"this_property": ["r²SCAN+U+rVV10 single point, 14 runs (spin-polarised): from 12 s (24 atoms, 18 k-points) to 62 s (48 atoms, 12 k-points) on 16 vCPUs (Intel Xeon), summing to 6.9 min.", "UppASD, classical Heisenberg Monte Carlo temperature scan with the model's ground state (3 spins and 8 couplings per cell, supercells of some thousands of spins): 2.0 min on 16 vCPUs (AMD EPYC).", "Together these used 2.4 vCPU-hours."]}}